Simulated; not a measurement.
{"formula": "Li2GeO3", "space_group": "Cmc2_1", "property": "the elastic constants, and the bulk, shear and Young's moduli", "method": {"name": "small strains, starting from the crystal as relaxed in LAK", "program": "VASP 6.6.1", "run_in": "LAK", "as_run": ["VASP strained the relaxed crystal, in LAK."], "in_general": "The cell is strained slightly along each independent direction, its atoms are relaxed, and the elastic constants are read from the stresses, in the ground state's own method and magnetic order. The moduli are Hill's means for a dense polycrystal at 0 K. They say how a perfect crystal gives at first, and nothing of when it yields or breaks. Our DFT code, VASP or ABINIT gives the forces and stresses, and our own scripts fit the constants to them. Outside our DFT code they also relax the atoms, and they correct VASP's stress for its cutoff."}, "notes": ["VASP strained the relaxed crystal, in LAK."], "caution": "Some of these results are doubtful; see the notes after them.", "values": {"bulk_modulus_in_GPa": null, "shear_modulus_in_GPa": null, "Young's_modulus_in_GPa": null}, "structure": {"cell": {"a": 9.603, "b": 5.478, "c": 4.903}, "sites": [["Li", "8b", 0.1755, 0.1577, 0], ["Ge", "4a", 0, 0.3207, 0.4894], ["O", "4a", 0, 0.3656, 0.8588], ["O", "8b", 0.1539, 0.1804, 0.3944]], "relaxed_in": "LAK", "starting_structure": "a measured one from the Crystallography Open Database"}, "notes_on_the_results": {"notes": ["Stiffness: no reliable result. Two cells with opposite strains lie on average 0.05 meV per atom lower than they would if their stress were linear in the strain, so the stresses give no reliable elastic constants. That happens where the atoms are about to shift off their places, and any strain of that kind tips them.", "A linear fit to the stresses all the same gives, in GPa, C₁₁ = 138, C₁₂ = 44.6, C₁₃ = 44.0, C₂₂ = 129, C₂₃ = 44.1, C₃₃ = 145, C₄₄ = 52.8, C₅₅ = 44.0, C₆₆ = 39.7 (atoms relaxed under strains of about 1%, x along a and y in the plane of a and b). Hill's mean of those gives a bulk modulus of 75.2 GPa and a shear modulus of 45.7 GPa. These numbers may be far off, and don't count as results."]}, "run_times": {"this_calculation": ["The learned potential PET-OMat, finite-difference Hessian to precondition DFT's relaxation, 7 runs (12 atoms): 11 to 12 s each on 4 vCPUs (AMD EPYC), summing to 80 s.", "VASP, LAK relaxation in a fixed cell for the elastic constants, 7 runs (12 atoms, 144 k-points): from 4.8 min (4 steps) to 15 min (10 steps) on 16 vCPUs (AMD EPYC), summing to 68 min.", "Together these used 18 vCPU-hours."]}}